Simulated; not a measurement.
{"formula": "C6H5AlO6P2", "space_group": "P2_1/c", "property": "Bader charges", "method": {"name": "r²SCAN+rVV10, with Bader's analysis of the density", "program": "our DFT code", "known_error": "In our tests on over 100 crystals, our DFT code's and VASP's mean charges of an element differed by 0.01 e in the median, and by about 0.3 e at most, in perchlorates, where our DFT code's match a calculation with all the electrons."}, "notes": ["Sites are numbered by element in the order of the structure's list, and are given only where an element's atoms differ by 0.05 e or more.", "A Bader charge is not an oxidation state: in a salt it's usually smaller, and in an alloy it also counts how the atoms share the space.", "Our own script averages the atoms' charges, and gives any maximum of the density on a bond between two like atoms of a non-metal or metalloid to those atoms.", "The remaining notes are on the crystal's structure and ground state.", "The gap in r²SCAN+rVV10 is typically 20 to 30% too narrow, by our tests."], "structure": {"cell": {"a": 9.838, "b": 8.684, "c": 9.923, "beta": 105.18}, "sites": [["Al", "4e", 0.0183, 0.0926, 0.3222], ["H", "4e", 0.1726, 0.7171, 0.5818], ["H", "4e", 0.295, 0.1112, 0.9843], ["H", "4e", 0.3737, 0.5062, 0.2532], ["H", "4e", 0.3769, 0.0089, 0.2564], ["H", "4e", 0.4568, 0.6167, 0.5275], ["C", "4e", 0.3206, 0.1951, 0.6247], ["C", "4e", 0.3674, 0.1968, 0.0428], ["C", "4e", 0.4123, 0.0814, 0.6948], ["C", "4e", 0.3999, 0.6912, 0.8885], ["C", "4e", 0.4482, 0.5795, 0.8112], ["C", "4e", 0.4936, 0.6992, 0.4635], ["P", "4e", 0.1399, 0.2016, 0.6283], ["P", "4e", 0.2181, 0.7007, 0.8873], ["O", "4e", 0.0516, 0.2069, 0.4769], ["O", "4e", 0.1095, 0.0605, 0.7072], ["O", "4e", 0.1151, 0.1496, 0.2009], ["O", "4e", 0.1365, 0.7282, 0.2494], ["O", "4e", 0.1636, 0.5434, 0.9115], ["O", "4e", 0.2176, 0.684, 0.5092]], "relaxed_in": "r²SCAN+rVV10", "starting_structure": "a measured one from the Crystallography Open Database"}, "values": {"mean_charges_e": {"Al": 2.61, "H": 0.2, "C": -0.25, "P": 3.72, "O": -1.59}, "charges_of_unlike_sites_e": {"H1": 0.67, "H2": 0.09, "H3": 0.08, "H4": 0.09, "H5": 0.08, "C1": -0.7, "C2": -0.04, "C3": -0.02, "C4": -0.72, "C5": -0.02, "C6": -0.03, "O1": -1.62, "O2": -1.62, "O3": -1.62, "O4": -1.6, "O5": -1.61, "O6": -1.46}, "mean_basin_volumes_Å3": {"Al": 3.4, "H": 5.1, "C": 11.5, "P": 3.3, "O": 16.3}}, "ground_state": {"method": "r²SCAN+rVV10", "program": "our DFT code", "energy_above_hull_meV_per_atom": 106, "magnetic_order": "none"}, "run_times": {"this_property": ["Our DFT code, r²SCAN+rVV10 single point with Bader charges (80 atoms, 54 k-points): 61 s on 16 vCPUs (AMD EPYC)."]}}